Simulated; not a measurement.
{"material": "amorphous Al₃₇Si₃₄La₂₉ oxide", "family": "silicate glasses and oxynitrides", "design": {"base": "Si", "second": "La", "second_percent": 29, "third": "Al", "third_percent": 37, "fourth": null, "fourth_percent": 0, "nitrogen": 0}, "nominal_atomic_percent": {"Al": 13.86, "La": 10.86, "O": 62.55, "Si": 12.73}, "method": "One cell of this glass, which learned potentials quenched from the melt and DFT then relaxed. One cell's values scatter about the glass's. Springs kept the hot anions from pairing. So fast a quench leaves more disorder than a real glass has, and the composition may really crystallise or unmix. VASP then calculated the cells in r²SCAN+rVV10 at one k-point, without spin. A learned potential proposes how the ions follow a strain or a field, and directions in which it slides are pinned. That can leave one cell's modulus a fifth too high. The moduli are Voigt's averages, an upper bound. Neighbours are counted within 1.32 times the cation's usual distance to its three nearest anions, and their means are over the cations. The mean bond length averages each kind of bond's median. The formation energy is from the elements' crystals and molecules, with no correction. The electrons' responses are plain r²SCAN's. The spectrum is of independent electrons on a finer mesh, with the empty bands raised by HSE06's shift. Tauc's line is fitted where α is 30,000 to 200,000 per cm, and no gap is given where it ends well below the cells' lowest transitions. The index is at 633 nm, from ε∞ in a finite field, with that spectrum's dispersion.", "check_against_measurements": {"summary": "Against measurements on dense films and bulk glasses of oxides and oxynitrides, this method's mean error, and its root-mean-square error in a change, were: density 1% low and 5% (45 cases); Young's modulus 18% low and 21% (29 cases); index 1% high and 3% (34 cases); dielectric constant κ 3% low and 37% (76 cases); Tauc gap 13% low and 23% (31 cases, and 1 with no value). Over amorphous materials of all sorts, they were 1% high and 2% for 50 bond lengths, and 1% high and 13% for 53 coordination numbers. No formation energy or thermal conductivity was compared.", "properties": {"density": {"bar": "met", "least_change_taken_as_resolved": "12%"}, "Young's modulus": {"bar": "missed, with an error in a change of 21% (23% among films), against a bar of 11% and 64% for predicting no change", "least_change_taken_as_resolved": "26%"}, "refractive index": {"bar": "missed, with an error in a change of 4.1% among films, against a bar of 3.5% and 19% for predicting no change", "least_change_taken_as_resolved": "7%"}, "dielectric constant κ": {"bar": "missed, with an error in a change of 37% (45% among films), against a bar of 15% and 90% for predicting no change", "least_change_taken_as_resolved": "57%"}, "Tauc gap": {"bar": "missed, with an error in a change of 23%, against a bar of 9% and 39% for predicting no change", "least_change_taken_as_resolved": "26%"}, "mean bond length": {"bar": "missed, with an error in a change of 2.7% among films, against a bar of 2% and 22% for predicting no change", "least_change_taken_as_resolved": "4%"}, "mean coordination number": {"bar": "missed, with an error in a change of 13% (15% among films), against a bar of 10% and 69% for predicting no change", "least_change_taken_as_resolved": "17%"}}}, "atoms_in_the_cell": {"Al": 13, "La": 11, "O": 62, "Si": 13}, "density_g_per_cm3": 4.106, "youngs_modulus_gpa": 96.921, "mean_coordination": 5.108, "mean_bond_length_angstrom": 2.053, "formation_energy_ev_per_atom": -3.327, "static_dielectric_constant": 11.22, "refractive_index": 1.754, "tauc_gap_ev": 6.46, "bulk_modulus_gpa": 87.255, "shear_modulus_gpa": 36.856, "electronic_dielectric_constant": 3.025, "hse06_gap_between_levels_at_gamma_ev": 5.638, "failures": [], "structure_from_the_learned_potential": {"cubic_cell_side_angstrom": 10.957, "positions_angstrom": {"Al": [[3.468, 2.11, 7.281], [8.458, 9.561, 6.55], [0.246, 8.614, 1.03], [4.134, 7.073, 4.412], [5.786, 10.547, 0.911], [2.396, 5.623, 7.025], [4.849, 4.674, 6.437], [9.59, 5.841, 4.31], [1.815, 9.042, 6.847], [2.404, 2.053, 2.672], [3.295, 9.227, 2.56], [2.691, 7.197, 0.531], [6.655, 2.932, 7.827]], "La": [[0.924, 4.948, 1.968], [8.104, 2.815, 2.807], [3.031, 4.067, 9.763], [9.177, 1.297, 9.575], [5.274, 10.531, 8.254], [10.407, 9.818, 4.01], [7.493, 6.463, 8.895], [2.287, 10.823, 10.292], [5.656, 6.333, 1.227], [5.555, 10.338, 4.616], [0.002, 3.395, 6.307]], "O": [[4.825, 5.61, 3.369], [9.964, 4.497, 3.292], [3.412, 3.98, 7.33], [7.794, 7.34, 0.121], [9.333, 2.352, 0.818], [3.894, 7.864, 1.611], [9.979, 0.689, 2.661], [7.158, 4.209, 1.06], [6.784, 10.151, 6.695], [1.423, 5.078, 5.49], [0.981, 4.883, 8.102], [7.416, 9.922, 0.589], [10.327, 7.507, 8.334], [7.107, 1.255, 4.558], [7.271, 2.926, 9.528], [4.804, 3.581, 5.082], [3.432, 1.642, 1.31], [0.992, 7.049, 0.953], [7.049, 8.122, 2.394], [5.362, 7.928, 9.03], [0.197, 0.766, 0.066], [1.471, 10.249, 5.602], [3.968, 6.131, 5.972], [5.858, 5.188, 10.024], [8.117, 7.732, 6.988], [2.87, 8.277, 10.101], [4.766, 10.241, 2.32], [5.199, 2.014, 7.761], [9.588, 8.681, 1.806], [1.605, 7.378, 6.236], [1.607, 9.534, 1.836], [10.768, 9.16, 10.407], [10.175, 8.661, 6.07], [7.931, 1.891, 7.213], [2.838, 3.687, 3.192], [6.272, 1.249, 1.341], [0.938, 9.693, 8.228], [9.162, 2.66, 5.059], [9.245, 0.123, 5.805], [5.259, 3.124, 2.622], [0.751, 4.262, 10.61], [5.033, 3.041, 10.912], [3.414, 8.927, 7.643], [9.803, 5.85, 6.117], [0.841, 2.426, 2.026], [9.202, 9.952, 8.363], [2.587, 0.789, 3.822], [10.947, 6.967, 3.995], [3.568, 8.85, 4.262], [4.741, 10.651, 10.478], [3.27, 5.541, 0.54], [8.072, 9.088, 4.557], [5.811, 7.793, 4.627], [10.482, 2.873, 8.616], [2.799, 1.598, 8.859], [2.479, 6.615, 3.69], [9.41, 5.156, 9.311], [1.917, 1.951, 6.153], [3.187, 6.311, 8.496], [7.994, 6.359, 4.008], [6.367, 4.575, 7.29], [3.849, 0.458, 6.201]], "Si": [[3.777, 7.789, 8.81], [4.372, 4.071, 3.63], [10.808, 4.399, 9.252], [9.694, 7.311, 6.826], [2.419, 0.586, 5.406], [6.48, 3.819, 10.625], [10.512, 9.076, 8.831], [8.073, 8.551, 1.142], [7.283, 7.784, 4.006], [8.279, 1.432, 5.667], [1.352, 6.572, 4.807], [10.598, 1.498, 1.4], [4.963, 2.174, 1.331]]}}, "structure_relaxed_by_dft": {"cubic_cell_side_angstrom": 10.938, "positions_angstrom": {"Al": [[3.473, 2.113, 7.266], [8.459, 9.539, 6.524], [0.239, 8.599, 1.039], [4.131, 7.068, 4.419], [5.768, 10.521, 0.912], [2.388, 5.616, 7.018], [4.844, 4.668, 6.431], [9.567, 5.821, 4.302], [1.788, 9.029, 6.834], [2.398, 2.059, 2.658], [3.27, 9.217, 2.576], [2.687, 7.182, 0.537], [6.664, 2.926, 7.807]], "La": [[0.903, 4.944, 1.977], [8.085, 2.809, 2.8], [3.019, 4.063, 9.749], [9.174, 1.287, 9.555], [5.26, 10.512, 8.224], [10.4, 9.795, 3.987], [7.459, 6.466, 8.853], [2.285, 10.809, 10.255], [5.641, 6.32, 1.22], [5.563, 10.321, 4.589], [0.01, 3.382, 6.297]], "O": [[4.821, 5.607, 3.372], [9.933, 4.489, 3.264], [3.411, 3.976, 7.326], [7.779, 7.317, 0.124], [9.313, 2.348, 0.813], [3.88, 7.861, 1.621], [9.962, 0.695, 2.671], [7.139, 4.208, 1.06], [6.792, 10.143, 6.687], [1.431, 5.06, 5.473], [0.977, 4.884, 8.079], [7.402, 9.903, 0.597], [10.323, 7.489, 8.329], [7.1, 1.25, 4.552], [7.269, 2.912, 9.509], [4.782, 3.567, 5.081], [3.406, 1.656, 1.281], [0.99, 7.039, 0.951], [7.026, 8.108, 2.402], [5.352, 7.92, 9.009], [0.209, 0.761, 0.076], [1.465, 10.237, 5.589], [3.961, 6.123, 5.974], [5.845, 5.181, 9.994], [8.122, 7.715, 6.961], [2.866, 8.27, 10.096], [4.737, 10.235, 2.318], [5.203, 2.013, 7.741], [9.565, 8.656, 1.818], [1.597, 7.356, 6.239], [1.571, 9.513, 1.885], [10.732, 9.142, 10.404], [10.19, 8.645, 6.067], [7.938, 1.881, 7.202], [2.821, 3.69, 3.189], [6.256, 1.24, 1.343], [0.93, 9.688, 8.223], [9.155, 2.662, 5.046], [9.246, 0.115, 5.782], [5.234, 3.122, 2.608], [0.74, 4.275, 10.593], [5.032, 3.026, 10.873], [3.389, 8.922, 7.634], [9.8, 5.829, 6.101], [0.833, 2.433, 2.029], [9.18, 9.933, 8.35], [2.583, 0.792, 3.803], [10.925, 6.941, 3.982], [3.565, 8.842, 4.275], [4.735, 10.635, 10.452], [3.284, 5.532, 0.542], [8.071, 9.063, 4.56], [5.798, 7.784, 4.646], [10.494, 2.859, 8.606], [2.798, 1.584, 8.836], [2.481, 6.619, 3.685], [9.371, 5.136, 9.243], [1.931, 1.952, 6.14], [3.173, 6.303, 8.491], [7.966, 6.33, 4.018], [6.375, 4.567, 7.266], [3.857, 0.45, 6.179]], "Si": [[3.761, 7.783, 8.796], [4.356, 4.07, 3.627], [10.786, 4.402, 9.227], [9.703, 7.288, 6.815], [2.424, 0.585, 5.389], [6.475, 3.815, 10.598], [10.491, 9.06, 8.828], [8.056, 8.527, 1.149], [7.267, 7.761, 4.015], [8.282, 1.424, 5.655], [1.352, 6.559, 4.801], [10.579, 1.498, 1.402], [4.946, 2.169, 1.316]]}}, "run_times": ["melt and quench on the learned potential PET-MAD-S 1.6, 6 runs (99 to 104 atoms): 3,719 to 8,610 s each on 4 vCPUs (AMD EPYC, Intel Xeon).", "r²SCAN+rVV10 relaxation in VASP, 6 runs (99 to 104 atoms): 288 to 589 s each on 16 vCPUs (AMD EPYC, Intel Xeon).", "r²SCAN response to a field in VASP, 4 runs (99 to 104 atoms): 945 to 2,711 s each on 16 vCPUs (AMD EPYC, Intel Xeon).", "r²SCAN+rVV10 force constants in VASP, 4 runs (99 to 104 atoms): 636 to 949 s each on 16 vCPUs (AMD EPYC).", "r²SCAN+rVV10 elastic constants in VASP, 6 runs (99 to 104 atoms): 687 to 1,370 s each on 16 vCPUs (AMD EPYC, Intel Xeon).", "HSE06 levels in VASP, 4 runs (99 to 104 atoms): 155 to 326 s each on 16 vCPUs (AMD EPYC, Intel Xeon).", "r²SCAN optical spectrum in VASP, 4 runs (99 to 104 atoms): 563 to 1,010 s each on 16 vCPUs (AMD EPYC, Intel Xeon)."]}